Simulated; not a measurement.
{"material": "amorphous SiO₂/largely crystalline HfO₂ with an oxide layer of 50% Ba and 50% Mg, at 10.9×10¹⁴ cations/cm²", "family": "thinner and thicker dipole layers between amorphous silica and largely crystalline hafnia", "design": {"dopant": "Ba", "codopant": "Mg", "share": 50, "cations": 12}, "added_cations_1e14_per_cm2": {"Ba": 5.44, "Mg": 5.44}, "method": "Learned potentials made this structure. NEP89 quenched the two films, and PET-MAD relaxed them, and then, with every mass set to 25 u, melted the middle of the stack at 5000 K, held it at 3200 K for 4.5 ps, cooled it to 1400 K in 9 ps and then to 100 K, and relaxed it. r²SCAN at 500 eV (PAW, Γ point, dipole correction) then relaxed it for up to 12 steps, towards 0.12 eV/Å. Atoms tagged 0 stayed where the potentials put them, and those tagged 2 moved as one body. The undoped stacks' and crystalline oxides' values were calculated beforehand in the DFT code, with the same PAW files. A threshold shift is the vacuum step of a blank, which is the same stack with a layer of HfO₂, less this stack's. The blank's layer has as many cations as this one. What HSE06 adds to the blank is taken from a blank with eight. No cell was tested for whether bonds still join the silica to the hafnia.", "check_against_measurements": "At this dose the method failed its check. With La, Al and Y, mean shifts from the blank were 0.37 V off, where predicting no shift gives 0.29, though the three came out in the measured order. From the stack with no layer, which wasn't the check's zero, they were 0.20 V off. The measured values were interpolated or scaled from other doses, and the other elements and quantities are unchecked at this one. No measured shift was compared for Ba. Measured with Mg alone, in other stacks: −0.2 V (Ritzenthaler et al., ICICDT 2015) and −0.5 V (Sato et al., VLSI Symposium 2008), both at unknown doses.", "limits": "There is no silicon channel, gate metal or fixed charge, and the layer was put at the interface by hand. The potentials have no explicit long-range electrostatics. PET-MAD's energies favour large dipoles more than r²SCAN's do, so it probably exaggerates differences between layers. The slab's free faces can set its gap. The melt's height is fixed by an assumed volume for each oxide, which the added thickness mostly repeats.", "note": "This is one small glass. Its step scatters from glass to glass by 0.6 to 1.2 V, depending on the layer, so only the mean of many is a prediction. A state's shares are as the DFT code divides it among the atoms, and another division would give other shares.", "zero_of_the_shifts": "The blank only adds HfO₂ to HfO₂, which should shift nothing, yet its vacuum step lies 0.41 ± 0.05 V from that of the stack with no layer, for an unknown cause. So the zero of these shifts is unsure by about that much, and those from the blank were mostly more negative than the measured ones.", "threshold_shift_of_all_cells_V": {"mean": -1.386, "standard_error": 0.094, "cells": 127, "mean_from_the_stack_with_no_layer": -0.976}, "r2SCAN": {"vacuum_step_hafnia_less_silica_eV": -1.013, "slab_gap_eV": 3.827, "highest_filled_state_shares": {"Si": 0.0, "O": 0.91, "Hf": 0.0, "Mg": 0.03, "Ba": 0.06}, "lowest_empty_state_shares": {"Si": 0.03, "O": 0.53, "Hf": 0.12, "Mg": 0.03, "Ba": 0.3}, "threshold_shift_V": -0.441, "largest_force_left_eV_per_angstrom": 0.095, "dopants": {"Ba": {"effective_coordination_number": 5.89, "oxygen_bond_angstrom": 2.71, "share_of_its_oxygens_on_Si": 0.57, "share_of_its_oxygens_on_Hf": 0.5}, "Mg": {"effective_coordination_number": 4.06, "oxygen_bond_angstrom": 2.033, "share_of_its_oxygens_on_Si": 0.72, "share_of_its_oxygens_on_Hf": 0.22}}, "Si_O_Si_bridges": 40, "oxygens_on_one_Si": 16, "O_O_bonds": 0}, "structure_from_the_learned_potentials": {"cell_angstrom": [10.5, 10.5, 30.0], "elements": "Si O O O O Si O Si O O O O O O O O Si O O O O Si Si O Si Si Si Si O O O O O O O O O Si O O O Si Si O O O Si O Si Si Si Si O O Si O O O O O O O Si Si O O Si Si O Si O O O O O O O Hf O O O O O O Hf Hf Hf Hf Hf Hf Hf O O Hf Hf Hf Hf Hf Hf Hf Hf Hf Hf O O O O O Hf O O O Hf O O Hf O O O O O O O O O O O O O Hf O O Hf O O O O O Hf O O O O O O O Mg Ba O Mg Mg Mg Ba O Ba O Ba O O O Ba O O Mg Ba O O Mg", "tags": "000001100110010111111111100010001000000110111110011101001001010011111110221112121112121112222121111112212212211121221112221222122211222211122112111111111111111111111111", "positions_angstrom": [[9.438, 1.567, 7.393], [3.667, 6.087, 7.553], [10.252, 8.343, 5.773], [7.912, 2.169, 7.546], [0.241, 3.894, 8.674], [1.792, 5.835, 11.942], [1.147, 8.043, 15.251], [0.986, 3.529, 7.301], [6.335, 0.138, 7.308], [7.1, 5.583, 11.401], [3.958, 9.738, 11.77], [3.45, 8.221, 9.076], [4.907, 9.695, 5.416], [1.742, 10.348, 9.607], [9.073, 8.654, 8.272], [7.522, 1.493, 14.125], [3.214, 4.609, 14.267], [7.148, 0.533, 11.117], [1.366, 5.566, 10.368], [3.684, 8.272, 13.877], [2.595, 7.25, 11.85], [6.256, 6.809, 10.674], [10.234, 8.627, 14.601], [8.201, 8.949, 12.635], [10.472, 5.133, 9.659], [6.342, 1.71, 7.663], [2.511, 9.424, 8.486], [1.383, 8.343, 5.976], [0.213, 9.005, 13.087], [2.467, 2.821, 7.423], [5.47, 8.047, 7.356], [5.261, 2.635, 6.847], [7.489, 3.2, 10.187], [9.355, 0.16, 6.612], [1.267, 4.969, 6.627], [10.402, 2.577, 6.537], [9.43, 6.233, 9.013], [3.481, 10.419, 5.828], [10.253, 1.352, 8.787], [0.483, 5.578, 12.843], [5.297, 6.341, 9.479], [2.72, 5.62, 6.306], [4.396, 9.383, 14.908], [9.606, 4.513, 10.891], [5.752, 1.785, 9.214], [5.31, 7.433, 11.857], [6.946, 2.85, 13.398], [7.583, 8.795, 6.027], [6.082, 9.27, 6.492], [6.572, 1.892, 10.622], [3.831, 8.244, 12.21], [8.927, 7.679, 9.518], [2.229, 6.995, 5.542], [9.94, 10.476, 11.046], [9.071, 9.065, 6.683], [2.196, 9.582, 5.257], [0.951, 2.033, 11.145], [1.453, 8.596, 7.582], [3.56, 4.339, 5.64], [7.373, 7.745, 10.001], [3.37, 10.364, 7.468], [9.862, 7.961, 10.791], [4.518, 7.212, 8.365], [3.714, 2.834, 6.326], [9.771, 9.962, 15.414], [8.308, 3.516, 12.641], [9.604, 9.138, 11.894], [8.055, 4.266, 11.21], [6.455, 4.026, 14.326], [0.488, 0.838, 10.149], [5.901, 2.501, 12.107], [3.457, 1.497, 5.397], [0.44, 9.771, 22.716], [3.945, 1.997, 22.924], [0.678, 8.578, 18.973], [5.938, 9.484, 14.439], [5.757, 0.582, 20.776], [7.443, 0.525, 24.305], [5.648, 3.368, 21.034], [7.439, 9.77, 22.718], [2.21, 3.348, 21.032], [9.202, 0.566, 20.647], [7.471, 3.255, 19.154], [5.691, 6.932, 24.736], [7.503, 4.755, 20.52], [3.943, 0.523, 24.304], [9.22, 2.002, 19.178], [7.49, 9.888, 20.506], [2.818, 7.015, 15.724], [2.192, 8.362, 23.201], [9.192, 3.115, 23.22], [9.19, 4.489, 24.69], [2.193, 1.675, 24.74], [2.423, 7.422, 19.312], [5.692, 8.362, 23.2], [0.277, 9.74, 20.58], [2.193, 2.401, 19.1], [5.651, 2.049, 19.322], [5.772, 7.243, 19.456], [4.016, 4.728, 20.604], [4.104, 9.914, 20.642], [7.441, 5.781, 24.315], [3.941, 5.782, 24.314], [5.741, 8.571, 21.087], [9.191, 6.93, 24.736], [5.69, 9.736, 24.668], [0.781, 0.88, 19.334], [2.19, 4.489, 24.689], [5.693, 3.113, 23.221], [4.076, 8.645, 19.099], [7.057, 5.866, 18.718], [3.578, 0.932, 19.46], [0.441, 5.781, 24.314], [2.036, 6.796, 17.487], [3.94, 4.521, 22.735], [0.442, 0.525, 24.304], [7.436, 0.821, 18.99], [9.731, 4.888, 16.256], [5.809, 5.892, 20.975], [0.441, 4.523, 22.734], [5.691, 4.49, 24.689], [7.442, 4.523, 22.734], [2.231, 8.872, 21.035], [0.442, 2.0, 22.925], [9.194, 9.734, 24.669], [2.19, 6.931, 24.734], [5.483, 1.847, 17.303], [3.942, 7.245, 22.919], [0.441, 7.244, 22.917], [9.192, 8.36, 23.201], [4.086, 6.148, 19.139], [9.208, 3.3, 21.076], [2.194, 3.114, 23.22], [9.193, 1.674, 24.742], [7.441, 7.244, 22.918], [7.444, 1.999, 22.926], [9.268, 1.824, 17.11], [2.136, 2.325, 17.083], [0.342, 4.628, 20.67], [5.695, 1.674, 24.743], [2.193, 9.736, 24.669], [1.962, 5.906, 20.54], [9.16, 8.606, 21.062], [3.937, 9.77, 22.716], [3.64, 0.289, 15.106], [2.88, 4.751, 12.626], [9.405, 1.395, 15.061], [7.116, 10.326, 16.751], [0.365, 3.509, 18.986], [0.64, 3.472, 16.154], [10.478, 5.799, 14.723], [6.942, 10.35, 12.902], [3.147, 1.509, 12.498], [1.885, 5.117, 15.157], [1.471, 10.245, 16.96], [4.184, 8.467, 16.259], [9.371, 6.935, 17.927], [4.009, 3.452, 19.054], [0.201, 2.615, 14.364], [7.202, 8.653, 18.877], [6.752, 6.785, 14.031], [9.22, 7.382, 14.838], [3.625, 3.11, 14.555], [3.9, 2.026, 16.124], [7.38, 3.944, 16.688], [4.223, 5.781, 14.818], [9.282, 5.769, 20.28], [10.495, 3.3, 12.542]]}, "structure_after_r2SCAN": {"cell_angstrom": [10.5, 10.5, 30.0], "elements": "Si O O O O Si O Si O O O O O O O O Si O O O O Si Si O Si Si Si Si O O O O O O O O O Si O O O Si Si O O O Si O Si Si Si Si O O Si O O O O O O O Si Si O O Si Si O Si O O O O O O O Hf O O O O O O Hf Hf Hf Hf Hf Hf Hf O O Hf Hf Hf Hf Hf Hf Hf Hf Hf Hf O O O O O Hf O O O Hf O O Hf O O O O O O O O O O O O O Hf O O Hf O O O O O Hf O O O O O O O Mg Ba O Mg Mg Mg Ba O Ba O Ba O O O Ba O O Mg Ba O O Mg", "tags": "000001100110010111111111100010001000000110111110011101001001010011111110221112121112121112222121111112212212211121221112221222122211222211122112111111111111111111111111", "positions_angstrom": [[9.438, 1.567, 7.393], [3.667, 6.087, 7.553], [10.252, 8.343, 5.773], [7.912, 2.169, 7.546], [0.241, 3.894, 8.674], [2.003, 5.793, 11.795], [1.417, 7.886, 15.24], [0.986, 3.529, 7.301], [6.335, 0.138, 7.308], [7.137, 5.46, 11.319], [4.09, 9.705, 11.592], [3.45, 8.221, 9.076], [4.907, 9.695, 5.416], [1.78, 10.373, 9.587], [9.073, 8.654, 8.272], [7.914, 1.383, 14.037], [3.581, 4.597, 13.99], [7.328, 0.389, 10.961], [1.471, 5.599, 10.24], [3.848, 8.354, 13.771], [2.759, 7.226, 11.78], [6.334, 6.743, 10.64], [10.542, 8.513, 14.539], [8.51, 8.901, 12.652], [10.531, 5.168, 9.624], [6.342, 1.71, 7.663], [2.511, 9.424, 8.486], [1.383, 8.343, 5.976], [0.535, 8.863, 13.018], [2.467, 2.821, 7.423], [5.47, 8.047, 7.356], [5.261, 2.635, 6.847], [7.721, 3.071, 10.19], [9.355, 0.16, 6.612], [1.267, 4.969, 6.627], [10.402, 2.577, 6.537], [9.43, 6.233, 9.013], [3.481, 10.419, 5.828], [10.253, 1.352, 8.787], [0.737, 5.472, 12.737], [5.356, 6.345, 9.438], [2.72, 5.62, 6.306], [4.719, 9.376, 14.765], [9.708, 4.584, 10.892], [5.829, 1.807, 9.239], [5.442, 7.39, 11.834], [7.22, 2.734, 13.408], [7.583, 8.795, 6.027], [6.082, 9.27, 6.492], [6.756, 1.791, 10.59], [3.985, 8.238, 12.114], [9.0, 7.694, 9.526], [2.229, 6.995, 5.542], [10.152, 10.54, 11.166], [9.071, 9.065, 6.683], [2.196, 9.582, 5.257], [1.088, 2.136, 11.017], [1.453, 8.596, 7.582], [3.56, 4.339, 5.64], [7.481, 7.709, 10.084], [3.37, 10.364, 7.468], [10.053, 8.019, 10.69], [4.518, 7.212, 8.365], [3.714, 2.834, 6.326], [10.126, 9.879, 15.313], [8.496, 3.531, 12.644], [9.887, 9.116, 11.882], [8.185, 4.205, 11.189], [6.692, 3.821, 14.417], [0.57, 0.896, 10.125], [6.181, 2.345, 12.127], [3.457, 1.497, 5.397], [1.29, 9.733, 22.491], [4.794, 1.959, 22.7], [1.549, 8.614, 18.714], [6.251, 9.355, 14.272], [6.605, 0.526, 20.533], [8.293, 0.487, 24.08], [6.464, 3.32, 20.814], [8.289, 9.733, 22.493], [3.04, 3.342, 20.811], [10.018, 0.527, 20.43], [8.279, 3.197, 18.963], [6.541, 6.894, 24.511], [8.32, 4.703, 20.324], [4.792, 0.485, 24.079], [10.029, 1.974, 18.99], [8.332, 9.843, 20.26], [3.195, 6.949, 15.532], [3.041, 8.324, 22.976], [10.042, 3.077, 22.996], [10.04, 4.451, 24.465], [3.042, 1.637, 24.515], [3.259, 7.401, 19.049], [6.542, 8.324, 22.976], [1.126, 9.72, 20.356], [3.007, 2.387, 18.878], [6.445, 1.996, 19.117], [6.594, 7.193, 19.285], [4.827, 4.697, 20.383], [4.936, 9.87, 20.422], [8.29, 5.743, 24.09], [4.791, 5.744, 24.09], [6.59, 8.534, 20.877], [10.04, 6.893, 24.511], [6.54, 9.698, 24.443], [1.591, 0.881, 19.147], [3.039, 4.451, 24.464], [6.542, 3.076, 22.996], [4.947, 8.615, 18.873], [7.864, 5.802, 18.536], [4.384, 0.927, 19.329], [1.291, 5.743, 24.089], [2.687, 6.563, 17.351], [4.789, 4.484, 22.511], [1.292, 0.487, 24.079], [8.268, 0.762, 18.715], [10.305, 4.832, 16.203], [6.623, 5.846, 20.791], [1.29, 4.485, 22.509], [6.541, 4.452, 24.464], [8.292, 4.486, 22.51], [3.076, 8.818, 20.804], [1.292, 1.962, 22.7], [10.044, 9.696, 24.444], [3.04, 6.893, 24.509], [6.167, 1.78, 17.102], [4.791, 7.207, 22.694], [1.29, 7.207, 22.692], [10.042, 8.322, 22.976], [4.918, 6.121, 18.912], [10.049, 3.255, 20.854], [3.043, 3.076, 22.996], [10.042, 1.636, 24.518], [8.291, 7.206, 22.693], [8.293, 1.961, 22.701], [10.177, 1.844, 16.906], [2.853, 2.324, 16.891], [1.178, 4.617, 20.453], [6.544, 1.636, 24.518], [3.042, 9.698, 24.444], [2.79, 5.906, 20.305], [10.019, 8.573, 20.812], [4.786, 9.732, 22.491], [4.097, 0.344, 14.93], [3.148, 4.712, 12.366], [9.871, 1.322, 14.899], [7.568, 10.167, 16.555], [1.18, 3.498, 18.78], [1.106, 3.32, 16.085], [10.889, 5.74, 14.637], [7.236, 10.296, 12.794], [3.283, 1.475, 12.367], [2.299, 5.095, 14.926], [1.946, 10.358, 16.687], [4.474, 8.483, 16.118], [10.173, 6.933, 17.798], [4.83, 3.438, 18.828], [0.638, 2.548, 14.182], [8.012, 8.588, 18.648], [7.087, 6.727, 13.901], [9.519, 7.276, 14.776], [3.999, 3.103, 14.278], [4.57, 2.1, 15.872], [8.007, 3.978, 16.577], [4.589, 5.806, 14.469], [10.089, 5.733, 20.122], [10.743, 3.351, 12.45]]}, "run_times": ["melt and quench of 2 cells with the learned potential PET-MAD, 64 runs (168 atoms): 2,081 to 5,093 s each on 4 vCPUs (AMD EPYC, Intel Xeon).", "r²SCAN relaxation, 127 runs (168 atoms): 87 to 958 s each on 16 vCPUs (AMD EPYC, Intel Xeon).", "HSE06 single point, 4 runs (168 atoms): 447 to 773 s each on 16 vCPUs (AMD EPYC, Intel Xeon)."]}